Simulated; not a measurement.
{"title": "Co-reactant's ligand exchange, on α-cristobalite SiO₂(101) with 4.9 single silanols per nm²: first WCl₅ binds at O–H and loses Cl as HCl; and in this step H₂O₂ replaces the grafted group's Cl with OOH, releasing HCl", "sort": "co-reactant's ligand exchange", "process": "Steps of this sort occur in a co-reactant's half-cycle of atomic layer deposition. These molecules and this surface are one of many combinations that were calculated for comparison, and need not be a working process.", "equation": "O–WCl₄* + H₂O₂ → O–WCl₃(OOH)* + HCl", "notation": "A star marks what is bound to the surface. The atoms before a grafted atom count the surface's hydrogens that its ligands have taken, and it may be bonded to more.", "surface": "α-cristobalite SiO₂(101) with 4.9 single silanols per nm², carrying the product of O–H* + WCl₅ → O–WCl₄* + HCl. Its W atom is bonded to one O and one OH of the face's own", "molecules": ["WCl₅, tungsten pentachloride", "H₂O₂, hydrogen peroxide", "HCl, hydrogen chloride"], "series": [{"series": "on α-cristobalite SiO₂(101) with 4.9 single silanols per nm²: first MCl₅ binds at O–H and loses Cl as HCl; and in this step H₂O₂ replaces the grafted group's Cl with OOH, releasing HCl", "what_changes": "the central atom M", "here": "W"}, {"series": "on α-cristobalite SiO₂(101) with 4.9 single silanols per nm²: first WCl₅ binds at O–H and loses Cl as HCl; and in this step HY replaces the grafted group's Cl with Y, releasing HCl", "what_changes": "the molecule HY", "here": "H₂O₂"}], "method": {"slab": "The slab was cut from the bulk crystal, with two sheets of tetrahedra. Its lowest layers are held at the bulk's places, and their cut bonds are capped with H. Its top was annealed with the learned potential PET-MAD-S 1.6, and r²SCAN+rVV10 then chose among several forms. The cell has r²SCAN+rVV10's own lattice constants. For this record DFT relaxed all but the 40 held atoms of the slab's 116 (WSi₃₂H₁₅O₆₄Cl₄), in a periodic cell of 12.86 by 12.86 Å at 99° (1.63 nm²) that is 25 Å high.", "dft": "Plane-wave PAW DFT in our DFT code, with a cutoff of 540 eV (around which the plane waves fade out), the Γ point alone, Gaussian smearing of 0.01 eV and a dipole correction. Each gas is one molecule in a box, at the same cutoff. Structures were converged on r²SCAN+rVV10's own forces, to 0.03 eV/Å unless a doubt says otherwise, by our optimiser, in which a learned potential only chooses the next point. Each energy is then a single point with a search for lower electronic states, magnetic ones included. The values in HSE06-D3(BJ), rev-vdW-DF2, RPBE and ωB97M-V are such single points on r²SCAN+rVV10's structures, and not those methods' own minima or saddles. RPBE has no dispersion term, so can put a state that dispersion binds, as it does a large adsorbed molecule, far too high.", "search": "Paths were searched with the potential PET-MAD (PET-MAD-S 1.6, learned from r²SCAN without spin), with D3(BJ) added. From 12 choices of reacting atoms it relaxed 219 poses with the bonds half made, tried to climb from 39 of them to saddles, and drove the bonds from 20 other starts, and found 21 paths, repeats included. The choices were of these sorts: at the grafted W, with the molecule's hydrogen going straight to the Cl; at the grafted W, with the molecule's proton passed on by an OH bonded to one Si; at the grafted W, with the molecule's proton passed on by an OH bonded to one Si and one W. A second learned potential made 176 further searches for saddles and relaxed 200 poses of the adsorbed gas. 3 of the lowest paths were then tried in DFT. The record gives one that runs downhill from the gas if there is one, and otherwise the lowest, preferring those without side reactions. Each saddle has a negative curvature in DFT, and was followed down on both sides. A lower path, or another reaction altogether, may exist. Any barrier between the gas and the path's start wasn't searched for in DFT.", "clusters": "A value “on a cluster” is the slab's in HSE06-D3(BJ), plus the named method's less HSE06-D3(BJ)'s on H11Cl4O5Si2W, which is cut from each structure around the reacting atoms, with H on its 7 cut bonds. A gas is its own cluster. Those runs are our DFT code's, all-electron and scalar-relativistic, with the functionals in x2c-TZVPPall with added diffuse functions, and with no counterpoise correction. Whatever the cluster leaves out, such as most of a molecule's binding by dispersion, stays the hybrid's. As a test of the cut, the change from r²SCAN+rVV10 to HSE06-D3(BJ) in the barrier differs by 0.01 eV between cluster and slab, or 1% of that value.", "zero_point_terms": "They are harmonic, from the vibrations of 15 atoms at and around the reacting bonds, with all the others held. Each is for r²SCAN+rVV10's own states, and needn't suit a method whose value is between others.", "warnings": "The optimiser's points go through the program's interface for dynamics, which can warn of a trajectory's energy whenever the search jumps to an unrelated structure. A real change of electronic state at a given structure shows against its single point, and is then listed as a doubt."}, "known_errors": ["This sort of step missed our check against measurements. Against 4 measured apparent activation energies, of silanes with silica's OH and of water with Al–CH₃, with zero-point terms added, r²SCAN+rVV10 was off by 0.27 eV on average (31% of their mean size), and too low in 2. On the same structures the error was 0.26 eV (30%) in HSE06-D3(BJ), 0.28 eV (33%) in rev-vdW-DF2, 0.48 eV (56%) in RPBE. Of 5 differences over 0.3 eV between those cases, r²SCAN+rVV10 had the right sign in 3, and was off by 0.45 eV (55%) on average. One reference was measured in supercritical CO₂, and one is our slope through two measured rates. No barrier of a metal precursor, or on a nitride, was checked. As a rough test of energies, one molecule's ligand exchanges in r²SCAN+rVV10 released this share of a whole cycle's measured heat, which includes the film's condensation: 72% for Al₂O₃.", "In 97 random steps of this kind, searched with one potential, a second search with twice the tries found a path more than 0.1 eV lower, or one with no barrier, in 16, where barriers averaged 0.9 eV. Three slower ones hadn't ended, and neither search can find a mechanism that wasn't among its routes.", "On our structures, mostly of non-metals, VASP's single points repeated 133 of r²SCAN+rVV10's barriers to 0.008 eV on average (1% of their mean size), and 159 reaction energies to 0.012 eV (1%). A finer k-mesh moved such values by under 0.01 eV on average (under 1%), and by 0.17 eV at most.", "Energies are electronic ones, extrapolated to no smearing, with no zero-point, thermal or entropy terms and no spin–orbit coupling. They hold for this slab and coverage, and the slab's size wasn't varied for this case."], "doubts": ["Some of these results are doubtful; see the notes after them."], "reacting_bonds": {"site_and_mechanism": "at the grafted W, with the molecule's proton passed on by an OH bonded to one Si", "bonds_to_form": ["W112–O117", "H119–O105", "H109–Cl115"], "bonds_to_break": ["O117–H119", "O105–H109"], "bonds_free_to_break_or_stay": ["W112–Cl115"]}, "outcome": "One saddle was found on the path. The path's largest rise is from the adsorbed complex to the products apart.", "values": [{"quantity": "barrier", "definition": "The energy of the saddle less that of the adsorbed complex. The path itself starts 0.21 eV above the latter, and no barrier between those two was calculated.", "eV": {"r²SCAN+rVV10": 1.12, "HSE06-D3(BJ)": 1.18, "rev-vdW-DF2": 0.95, "RPBE": 0.7, "ωB97M-V on a cluster": 1.24}, "agreement": "The slab's 3 methods with dispersion span 0.23 eV, or 21% of r²SCAN+rVV10's value.", "zero_point_term_to_add_eV": {"r²SCAN+rVV10": -0.14}}, {"quantity": "saddle's energy from the gas", "definition": "The energy of the saddle less that of the reactants apart. It's negative where the saddle lies below the gas's level.", "eV": {"r²SCAN+rVV10": -0.15, "HSE06-D3(BJ)": -0.03, "rev-vdW-DF2": -0.23, "RPBE": -0.06, "ωB97M-V on a cluster": 0.07}, "agreement": "The slab's 3 methods with dispersion agree on the sign, and span 0.20 eV, or 133% of r²SCAN+rVV10's value. RPBE, without dispersion, has the same sign as r²SCAN+rVV10. ωB97M-V on a cluster has the opposite sign to r²SCAN+rVV10.", "zero_point_term_to_add_eV": {"r²SCAN+rVV10": -0.09}}, {"quantity": "reverse barrier", "definition": "The energy of the saddle less that of intermediate 1. In RPBE, another of the path's saddles or minima gives a larger value, which is the one given.", "eV": {"r²SCAN+rVV10": 0.24, "HSE06-D3(BJ)": 0.3, "rev-vdW-DF2": 0.22, "RPBE": 0.41, "ωB97M-V on a cluster": 0.33}, "agreement": "The slab's 3 methods with dispersion span 0.08 eV, or 33% of r²SCAN+rVV10's value.", "zero_point_term_to_add_eV": {"r²SCAN+rVV10": 0.01}}, {"quantity": "largest rise", "definition": "Each method's own largest rise from one state to a later one, between the reactants and the products, among the states that it calculated. In r²SCAN+rVV10 it's from the adsorbed complex to the products apart.", "eV": {"r²SCAN+rVV10": 1.21, "HSE06-D3(BJ)": 1.23, "rev-vdW-DF2": 1.05, "RPBE": 0.7, "ωB97M-V on a cluster": 1.24}, "agreement": "The slab's 3 methods with dispersion span 0.18 eV, or 15% of r²SCAN+rVV10's value.", "zero_point_term_to_add_eV": {"r²SCAN+rVV10": -0.21}}, {"quantity": "adsorption energy", "definition": "The energy of the adsorbed complex less that of the reactants apart. It's negative where the gas binds. The value includes a change of the surface's own, in which O104–W112 parted. Only places near the reacting sites were searched.", "eV": {"r²SCAN+rVV10": -1.27, "HSE06-D3(BJ)": -1.21, "rev-vdW-DF2": -1.18, "RPBE": -0.76, "ωB97M-V on a cluster": -1.17}, "agreement": "The slab's 3 methods with dispersion agree on the sign, and span 0.09 eV, or 7% of r²SCAN+rVV10's value. RPBE, without dispersion, has the same sign as r²SCAN+rVV10.", "zero_point_term_to_add_eV": {"r²SCAN+rVV10": 0.06}}, {"quantity": "reaction energy", "definition": "The energy of the products apart less that of the reactants apart. It's negative where the step releases energy. The surface after was relaxed from this path's end, and may not be in its lowest form.", "eV": {"r²SCAN+rVV10": -0.07, "HSE06-D3(BJ)": 0.03, "rev-vdW-DF2": -0.13, "RPBE": -0.4, "ωB97M-V on a cluster": 0.03}, "agreement": "The slab's 3 methods with dispersion lie on both sides of zero, and span 0.16 eV. RPBE, without dispersion, has the same sign as r²SCAN+rVV10. ωB97M-V on a cluster has the opposite sign to r²SCAN+rVV10.", "zero_point_term_to_add_eV": {"r²SCAN+rVV10": -0.15}}, {"quantity": "reaction energy to the lowest product found", "definition": "The same equation's energy, to the lowest product of a separate search over sites and conformers, which a learned potential proposed and DFT relaxed. No path to that product was calculated. This case's series take this value. Its route or site, before it relaxed: at the grafted W, with the molecule's proton passed on by an OH bonded to one Si and one W. In it O104 is bonded to H119, Si81 and W112; W112 is bonded to O98, O117, Cl113, O104, Cl115 and Cl116; O117 is bonded to O118 and W112; H119 is bonded to O104. It's the lower of the two in r²SCAN+rVV10, but in RPBE the product of the plain reaction energy lies lower.", "eV": {"r²SCAN+rVV10": -0.37, "HSE06-D3(BJ)": -0.21, "rev-vdW-DF2": -0.32, "RPBE": -0.14}, "agreement": "The slab's 3 methods with dispersion agree on the sign, and span 0.16 eV, or 43% of r²SCAN+rVV10's value. RPBE, without dispersion, has the same sign as r²SCAN+rVV10."}, {"quantity": "reaction energy before anything leaves", "definition": "The energy of the path's end less that of the reactants apart.", "eV": {"r²SCAN+rVV10": -0.32, "HSE06-D3(BJ)": -0.23, "rev-vdW-DF2": -0.37, "RPBE": -0.47, "ωB97M-V on a cluster": -0.19}, "agreement": "The slab's 3 methods with dispersion agree on the sign, and span 0.14 eV, or 44% of r²SCAN+rVV10's value. RPBE, without dispersion, has the same sign as r²SCAN+rVV10.", "zero_point_term_to_add_eV": {"r²SCAN+rVV10": -0.1}}, {"quantity": "desorption energy of what leaves", "definition": "The energy of the products apart less that of the path's end. It includes the surface's relaxation afterwards, and no barrier to it was searched for.", "eV": {"r²SCAN+rVV10": 0.25, "HSE06-D3(BJ)": 0.25, "rev-vdW-DF2": 0.24, "RPBE": 0.07, "ωB97M-V on a cluster": 0.22}, "agreement": "The slab's 3 methods with dispersion agree on the sign, and span 0.01 eV, or 4% of r²SCAN+rVV10's value. RPBE, without dispersion, has the same sign as r²SCAN+rVV10.", "zero_point_term_to_add_eV": {"r²SCAN+rVV10": -0.05}}], "rate_constants": {"about": "log₁₀ of rates in s⁻¹ over one saddle at one site, by harmonic transition-state theory. Each takes its method's energies, and r²SCAN+rVV10's quantum vibrations of the atoms that the zero-point terms cover, with those under 50 cm⁻¹ raised to that. The spread is that of the methods with dispersion. It isn't the whole error, since tunnelling, other paths, anharmonic motion and the other atoms' entropy are left out. None is given where a barrier is too low for the theory, or from a molecule that the method binds by under 3kT. They haven't been checked against measurements, and aren't rates of growth or etching.", "tables": [{"of": "From the gas over the saddle. It's for a free site and an ideal gas at 1 Torr, and holds while adsorbed molecules mostly desorb again. None is given where they would mostly fill the site.", "rates": [{"celsius": 300, "log10_per_second": {"r²SCAN+rVV10": 4.1, "HSE06-D3(BJ)": 3.0, "rev-vdW-DF2": 4.8, "RPBE": 3.3, "ωB97M-V on a cluster": 2.2}, "spread_in_decades": 2.6}, {"celsius": 400, "log10_per_second": {"r²SCAN+rVV10": 3.9, "HSE06-D3(BJ)": 3.0, "rev-vdW-DF2": 4.5, "RPBE": 3.2, "ωB97M-V on a cluster": 2.2}, "spread_in_decades": 2.3}]}, {"of": "From the adsorbed complex over the saddle. The molecule can desorb instead, so this doesn't rank gases by how readily they react.", "rates": [{"celsius": 100, "log10_per_second": {"r²SCAN+rVV10": 0.0, "HSE06-D3(BJ)": -0.8, "rev-vdW-DF2": 2.3, "RPBE": 5.6, "ωB97M-V on a cluster": -1.6}, "spread_in_decades": 3.9}, {"celsius": 200, "log10_per_second": {"r²SCAN+rVV10": 2.9, "HSE06-D3(BJ)": 2.3, "rev-vdW-DF2": 4.8, "RPBE": 7.3, "ωB97M-V on a cluster": 1.7}, "spread_in_decades": 3.1}, {"celsius": 300, "log10_per_second": {"r²SCAN+rVV10": 4.8, "HSE06-D3(BJ)": 4.3, "rev-vdW-DF2": 6.4, "RPBE": 8.5, "ωB97M-V on a cluster": 3.8}, "spread_in_decades": 2.6}, {"celsius": 400, "log10_per_second": {"r²SCAN+rVV10": 6.2, "HSE06-D3(BJ)": 5.8, "rev-vdW-DF2": 7.5, "RPBE": 9.3, "ωB97M-V on a cluster": 5.3}, "spread_in_decades": 2.2}]}, {"of": "Backwards from intermediate 1 over the saddle. The molecule can desorb instead, so this doesn't rank gases by how readily they react. In RPBE another saddle or minimum gives a larger rise, so there the step is probably slower.", "rates": [{"celsius": 100, "log10_per_second": {"r²SCAN+rVV10": 8.4, "HSE06-D3(BJ)": 7.5, "rev-vdW-DF2": 8.7, "RPBE": null, "ωB97M-V on a cluster": 7.1}, "spread_in_decades": 1.6}, {"celsius": 200, "log10_per_second": {"r²SCAN+rVV10": 9.1, "HSE06-D3(BJ)": 8.4, "rev-vdW-DF2": 9.3, "RPBE": null, "ωB97M-V on a cluster": 8.0}, "spread_in_decades": 1.3}, {"celsius": 300, "log10_per_second": {"r²SCAN+rVV10": 9.5, "HSE06-D3(BJ)": 8.9, "rev-vdW-DF2": 9.7, "RPBE": null, "ωB97M-V on a cluster": 8.6}, "spread_in_decades": 1.1}, {"celsius": 400, "log10_per_second": {"r²SCAN+rVV10": 9.8, "HSE06-D3(BJ)": 9.3, "rev-vdW-DF2": 9.9, "RPBE": null, "ωB97M-V on a cluster": 9.1}, "spread_in_decades": 0.8}]}]}, "notes": ["Where two minima follow each other on the path, the saddle between them wasn't located. They can differ in conformation or in bonding.", "The first search's path had its top at -0.15 eV from the reactants apart in r²SCAN+rVV10, and a saddle at which none of the step's bonds was clearly changing. So the search was repeated from another seed. That gave no path, so this record gives the first."], "states": {"about": "All of these are r²SCAN+rVV10's, unless a key names another method. An atom's number is its place in the cell, and a bonded neighbour is any atom within about 1.3 times the sum of the covalent radii, which at a saddle can be a mere contact. Energies count from the surface before the step, with any arriving gas far away. An imaginary wavenumber is from DFT's curvature along a direction that the optimiser's model gave, so its size is a lower limit. Stiff vibrations are the harmonic ones above 1300 cm⁻¹, of the atoms around the reacting bonds alone. Atoms' moments are Hirshfeld's. A slab's gap and edges are those of the whole thin slab at its k-points, surface states and underside included, so they aren't the material's own. Where a molecule has no bound empty level, its LUMO is a state of its box. The dipole is the whole cell's, and is positive where its positive end is on top.", "in_order": [{"state": "the surface before the step", "is": "a minimum", "lengths_Å": {"H109–Cl115": 2.1, "O105–H109": 0.97, "W112–Cl115": 2.36}, "stiff_vibrations_per_cm": [3471, 3535], "bonded_neighbours_Å": {"O105": "H109 0.97, Si82 1.62", "H109": "O105 0.97", "W112": "O98 1.86, O104 2.32, Cl113 2.25, Cl116 2.28, Cl114 2.33, Cl115 2.36", "Cl115": "W112 2.36"}, "bader_charges_e": {"O105": -1.48, "H109": 0.63, "W112": 2.48, "Cl115": -0.56}, "moments_muB": {"cell": 1.0, "W112": 0.74}, "gap_eV": {"r²SCAN+rVV10": 0.96, "HSE06-D3(BJ)": 2.03}, "band_edges_from_the_vacuum_eV": {"r²SCAN+rVV10": {"highest_filled": -5.93, "lowest_empty": -4.97}, "HSE06-D3(BJ)": {"highest_filled": -6.7, "lowest_empty": -4.67}}, "dipole_e_Å": -0.51}, {"state": "the arriving gas", "is": "a molecule of H₂O₂", "lengths_Å": {"O117–H119": 0.97}, "stiff_vibrations_per_cm": [1332, 1444, 3758, 3761], "bonded_neighbours_Å": {"O117": "H119 0.97, O118 1.45", "H119": "O117 0.97"}, "bader_charges_e": {"O117": -0.57, "H119": 0.57}, "homo_lumo_gap_eV": {"r²SCAN+rVV10": 5.92, "HSE06-D3(BJ)": 7.33}}, {"state": "the adsorbed complex", "is": "a minimum off the path, the lowest that was found with the gas whole, which may lie at another site", "energy_eV": -1.27, "lengths_Å": {"O117–H119": 1.01, "O117–W112": 2.13, "H119–O104": 1.59}, "stiff_vibrations_per_cm": [1488, 1513, 2926, 3373, 3580, 3692], "bonded_neighbours_Å": {"O104": "H108 0.97, Si81 1.64", "W112": "O98 1.87, O117 2.13, Cl116 2.27, Cl114 2.28, Cl115 2.31, Cl113 2.41", "O117": "H119 1.01, O118 1.44, W112 2.13", "H119": "O117 1.01"}, "bader_charges_e": {"O104": -1.44, "W112": 2.52, "O117": -0.72, "H119": 0.67, "sum over the atoms from the gas": 0.03}, "moments_muB": {"cell": 1.0, "W112": 0.73}, "gap_eV": {"r²SCAN+rVV10": 1.1, "HSE06-D3(BJ)": 2.15}, "dipole_e_Å": -0.54, "other_bonds_since_the_reactants": "O104–W112 parted"}, {"state": "the path's start", "is": "a minimum", "energy_eV": -1.06, "lengths_Å": {"W112–O117": 2.16, "H119–O105": 1.7, "H109–Cl115": 2.29, "O117–H119": 1.0, "O105–H109": 0.97, "W112–Cl115": 2.33}, "other_bonds_since_the_reactants": "O104–W112 parted"}, {"state": "the saddle", "is": "a saddle", "energy_eV": -0.15, "lengths_Å": {"W112–O117": 1.93, "H119–O105": 0.97, "H109–Cl115": 1.31, "O117–H119": 2.01, "O105–H109": 1.7, "W112–Cl115": 3.8}, "angles_deg": {"H119–O117–W112": 123, "Cl115–W112–O117": 76, "O117–H119–O105": 152, "H109–O105–H119": 104, "O105–H109–Cl115": 168, "W112–Cl115–H109": 80}, "imaginary_wavenumber_per_cm": 51, "stiff_vibrations_per_cm": [1351, 2480, 3561, 3668, 3767], "bonded_neighbours_Å": {"O105": "H119 0.97, Si82 1.63", "H109": "Cl115 1.31", "W112": "O98 1.85, O117 1.93, Cl116 2.24, Cl113 2.25, Cl114 2.32", "Cl115": "H109 1.31", "O117": "O118 1.47, W112 1.93", "H119": "O105 0.97"}, "bader_charges_e": {"O105": -1.45, "H109": 0.4, "W112": 2.5, "Cl115": -0.42, "O117": -0.58, "H119": 0.64}, "moments_muB": {"cell": 1.0, "W112": 0.69}, "gap_eV": {"r²SCAN+rVV10": 1.5, "HSE06-D3(BJ)": 2.52}, "dipole_e_Å": -0.22, "other_bonds_since_the_reactants": "O104–W112 parted"}, {"state": "intermediate 1", "is": "a minimum", "energy_eV": -0.39, "lengths_Å": {"W112–O117": 1.93, "H119–O105": 0.97, "H109–Cl115": 1.29, "O117–H119": 2.05, "O105–H109": 2.0, "W112–Cl115": 5.24}, "stiff_vibrations_per_cm": [1365, 2754, 3535, 3726, 3794], "bonded_neighbours_Å": {"O105": "H119 0.97, Si82 1.62", "H109": "Cl115 1.29", "W112": "O98 1.80, O117 1.93, Cl116 2.25, Cl113 2.28, Cl114 2.31", "Cl115": "H109 1.29", "O117": "O118 1.46, W112 1.93", "H119": "O105 0.97"}, "bader_charges_e": {"O105": -1.46, "H109": 0.35, "W112": 2.49, "Cl115": -0.36, "O117": -0.57, "H119": 0.64}, "moments_muB": {"cell": 1.0, "W112": 0.7}, "gap_eV": {"r²SCAN+rVV10": 1.5, "HSE06-D3(BJ)": 2.53}, "dipole_e_Å": -0.26, "other_bonds_since_the_reactants": "O104–W112 parted"}, {"state": "the path's end", "is": "a minimum", "energy_eV": -0.32, "lengths_Å": {"W112–O117": 1.94, "H119–O105": 0.96, "H109–Cl115": 1.29, "O117–H119": 2.08, "O105–H109": 3.42, "W112–Cl115": 4.69}, "stiff_vibrations_per_cm": [1367, 2825, 3574, 3768, 3783], "bonded_neighbours_Å": {"O105": "H119 0.96, Si82 1.61", "H109": "Cl115 1.29", "W112": "O98 1.81, O117 1.94, Cl113 2.24, Cl116 2.25, Cl114 2.32", "Cl115": "H109 1.29", "O117": "O118 1.48, W112 1.94", "H119": "O105 0.96"}, "bader_charges_e": {"O105": -1.46, "H109": 0.34, "W112": 2.5, "Cl115": -0.33, "O117": -0.6, "H119": 0.62}, "moments_muB": {"cell": 1.0, "W112": 0.71}, "gap_eV": {"r²SCAN+rVV10": 1.51, "HSE06-D3(BJ)": 2.55}, "dipole_e_Å": -0.1, "other_bonds_since_the_reactants": "O104–W112 parted"}, {"state": "the surface after the step", "is": "a minimum", "lengths_Å": {"W112–O117": 1.93, "H119–O105": 0.96, "O117–H119": 2.15}, "stiff_vibrations_per_cm": [3693, 3760, 3794], "bonded_neighbours_Å": {"O105": "H119 0.96, Si82 1.61", "W112": "O98 1.81, O117 1.93, Cl116 2.24, Cl113 2.26, Cl114 2.33", "O117": "O118 1.48, W112 1.93", "H119": "O105 0.96"}, "bader_charges_e": {"O105": -1.46, "W112": 2.51, "O117": -0.57, "H119": 0.63}, "moments_muB": {"cell": 1.0, "W112": 0.71}, "gap_eV": {"r²SCAN+rVV10": 1.54, "HSE06-D3(BJ)": 2.59}, "band_edges_from_the_vacuum_eV": {"r²SCAN+rVV10": {"highest_filled": -6.01, "lowest_empty": -4.47}, "HSE06-D3(BJ)": {"highest_filled": -6.74, "lowest_empty": -4.15}}, "dipole_e_Å": 0.01, "other_bonds_since_the_reactants": "O104–W112 parted"}, {"state": "the leaving gas", "is": "a molecule of HCl", "lengths_Å": {"H109–Cl115": 1.28}, "stiff_vibrations_per_cm": [2970], "bonded_neighbours_Å": {"H109": "Cl115 1.28", "Cl115": "H109 1.28"}, "bader_charges_e": {"H109": 0.29, "Cl115": -0.29}, "homo_lumo_gap_eV": {"r²SCAN+rVV10": 7.77, "HSE06-D3(BJ)": 8.29}}]}, "structures": {"about": "Positions in Å of the reacting groups and the atoms that hold them, with the vacuum along +z. The slab is periodic in its plane, so two bonded atoms may be printed a cell apart. The minima and saddles are r²SCAN+rVV10's.", "the path's start": "Si82 3.40 2.75 12.77; O98 3.36 -1.42 13.83; O105 3.15 2.08 14.24; H109 3.94 1.80 14.74; W112 3.30 -1.52 15.69; Cl113 1.41 -2.94 15.37; Cl114 4.82 -3.20 15.78; Cl115 4.89 0.15 16.01; Cl116 2.77 -1.51 17.91; O117 1.95 0.16 15.58; O118 0.51 -0.02 15.63; H119 2.13 0.89 14.91; H120 0.44 -0.98 15.43", "the saddle": "Si82 3.40 2.79 12.79; O98 3.32 -1.45 13.84; O105 3.25 2.22 14.31; H109 4.59 1.67 15.20; W112 2.85 -1.67 15.61; Cl113 0.92 -2.83 15.69; Cl114 4.16 -3.59 15.66; Cl115 5.54 1.00 15.82; Cl116 3.55 -1.13 17.67; O117 1.85 -0.02 15.51; O118 0.44 0.17 15.89; H119 2.54 1.60 14.54; H120 0.10 -0.74 15.89", "the path's end": "Si82 3.44 2.78 12.82; O98 3.19 -1.49 13.81; O105 3.33 2.19 14.32; H109 2.01 1.46 17.39; W112 3.25 -1.42 15.61; Cl113 1.87 -2.67 16.87; Cl114 4.85 -3.10 15.75; Cl115 1.04 1.82 18.16; Cl116 4.68 0.02 16.58; O117 2.02 0.06 15.81; O118 0.57 -0.20 15.72; H119 2.58 1.65 14.58; H120 0.29 0.16 16.58"}, "notes_on_the_results": {"doubts": ["Another proposed path, which might be lower, came to nothing in DFT. It reacted in another way first.", "At the saddle none of the step's own bonds is clearly forming or breaking: each is either well beyond a bond's length or little changed by the unstable mode, in which Cl115 moves most. So it's either a very loose saddle or that of another motion on the way, such as a group's turning. Values that rest on it are this path's, and a better path may lie lower."]}, "run_times": ["search for the lowest product with the learned potential PET-MAD and D3(BJ), 2 runs (118 to 120 atoms): 399 to 540 s each on 16 vCPUs (AMD EPYC).", "first guesses at the step's saddles with the learned potential PET-MAD and D3(BJ), 3 runs (118 to 120 atoms): 503 to 622 s each on 16 vCPUs (AMD EPYC).", "relaxations with a learned potential, and not DFT, 4 runs (116 to 120 atoms): 25 to 80 s each on one shared H100.", "checks of the proposed structures with the learned potential PET-MAD and D3(BJ), 4 runs (118 to 120 atoms): 37 to 418 s each on 8 vCPUs (AMD EPYC, Intel Xeon).", "r²SCAN+rVV10 relaxation in our DFT code, with the learned potential PET-MAD choosing the steps, 19 runs (112 to 120 atoms): 32 to 1,421 s each on 16 vCPUs (AMD EPYC, Intel Xeon).", "r²SCAN+rVV10 single point in our DFT code, with a search for lower electronic states, 23 runs (112 to 120 atoms): 43 to 383 s each on 16 vCPUs (AMD EPYC, AMD EPYC 9755, Intel Xeon, Intel Xeon 6975P-C, Intel Xeon Platinum 8488C).", "r²SCAN+rVV10 relaxation of a molecule in our DFT code, with the learned potential PET-MAD choosing the steps, 4 runs (2 to 6 atoms): 9 to 123 s each on 8 vCPUs (AMD EPYC).", "r²SCAN+rVV10 single point of a molecule in our DFT code, with a search for lower electronic states, 4 runs (2 to 6 atoms): 13 to 49 s each on 8 vCPUs (AMD EPYC, AMD EPYC 9755).", "search for the step's paths with the learned potential PET-MAD and D3(BJ), 2 runs (120 atoms): 8,940 to 12,179 s each on 16 vCPUs (AMD EPYC).", "searches for saddles and their ends with a learned potential, and not DFT, 6 runs (120 atoms): 33 to 812 s each on one shared H100.", "turning groups about their bonds, with no energies, 2 runs: 2 to 3 s each on 4 vCPUs (AMD EPYC).", "r²SCAN+rVV10 search for saddles and their ends in our DFT code, with the learned potential PET-MAD choosing the steps, 2 runs (120 atoms): 21,372 to 22,673 s each on 16 vCPUs (Intel Xeon).", "rev-vdW-DF2 single point in our DFT code, with a search for lower electronic states, 5 runs (116 to 120 atoms): 62 to 133 s each on 16 vCPUs (AMD EPYC, Intel Xeon, Intel Xeon 6975P-C).", "RPBE single point in our DFT code, with a search for lower electronic states, 5 runs (116 to 120 atoms): 69 to 98 s each on 16 vCPUs (AMD EPYC, AMD EPYC 9755, Intel Xeon, Intel Xeon 6975P-C).", "HSE06-D3(BJ) single point in our DFT code, with a search for lower electronic states, 4 runs (118 to 120 atoms): 17 to 24 s each on one H100.", "ωB97M-V single point in our DFT code, with a search for lower electronic states, 2 runs (118 to 120 atoms): 37 to 39 s each on one H100.", "rev-vdW-DF2 single point of a molecule in our DFT code, with a search for lower electronic states, 3 runs (2 to 4 atoms): 14 to 15 s each on 8 vCPUs (AMD EPYC, AMD EPYC 9755).", "RPBE single point of a molecule in our DFT code, with a search for lower electronic states, 3 runs (2 to 4 atoms): 6 to 8 s each on 8 vCPUs (AMD EPYC).", "HSE06-D3(BJ) single point of a molecule in our DFT code, with a search for lower electronic states, 3 runs (2 to 4 atoms): 13 to 15 s each on 8 vCPUs (AMD EPYC, AMD EPYC 9755).", "HSE06-D3(BJ) single point in our DFT code, with a search for lower electronic states (116 atoms): 20 s on one H200.", "rev-vdW-DF2 single points on 4 structures in our DFT code, with a search for lower electronic states (120 atoms): 316 s on 16 vCPUs (AMD EPYC).", "RPBE single points on 4 structures in our DFT code, with a search for lower electronic states (120 atoms): 220 s on 16 vCPUs (Intel Xeon).", "HSE06-D3(BJ) single points on 4 structures in our DFT code, with a search for lower electronic states (120 atoms): 82 s on one H100.", "r²SCAN+rVV10 force constants by finite differences in our DFT code, 9 runs (116 to 120 atoms): 928 to 4,140 s each on 16 vCPUs (AMD EPYC, AMD EPYC 9755, Intel Xeon).", "r²SCAN+rVV10 force constants by finite differences in our DFT code, 3 runs (2 to 4 atoms): 28 to 62 s each on 8 vCPUs (AMD EPYC, AMD EPYC 9755).", "single points of a molecule or a capped cluster in HSE06-D3(BJ), ωB97M-V, r²SCAN+rVV10, in a triple-zeta basis, in our DFT code, 8 runs (2 to 23 atoms): 3 to 306 s each on 8 vCPUs (AMD EPYC, Intel Xeon)."]}